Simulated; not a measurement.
{"formula": "BaPdMoO6", "space_group": "P312", "property": "elastic stiffness", "method": {"name": "r²SCAN, from the stresses under strains of about 1% with the atoms relaxed, at 0 K", "program": "dft", "known_error": "In our tests of r²SCAN on semiconductors and insulators without moments, the bulk modulus was typically 6% from the measured one (167 crystals), and the shear modulus 4%, mostly too high (57)."}, "notes": ["The constants are the independent ones, in Voigt's notation, with x along a and y in the plane of a and b.", "The first three moduli are a polycrystal's, as Hill's means of Reuss's and Voigt's bounds, and they give the sound speeds and the Debye temperature. The hydrostatic bulk modulus is a single crystal's, in the limit of zero pressure. The minimum conductivity is Cahill's estimate of what vibrations alone would carry in the same solid fully disordered, at high temperature, and isn't the crystal's.", "An elastically stable crystal can still have unstable vibrations.", "The remaining notes are on the crystal's structure and ground state.", "In our tests on compounds of Rh, Ir, Pd, Pt or Au with oxygen or a halogen, the gap in r²SCAN was typically 30 to 50% narrower than HSE06's, which may itself be too wide."], "structure": {"cell": {"a": 5.258, "c": 5.682}, "sites": [["Ba", "1a", 0, 0, 0], ["Pd", "1d", "1/3", "2/3", 0.5], ["Mo", "1f", "2/3", "1/3", 0.5], ["O", "6l", 0.3911, 0.0107, 0.3097]], "relaxed_in": "r²SCAN", "starting_structure": "a calculated one from the Alexandria database"}, "values": {"bulk_modulus_GPa": 94.9, "shear_modulus_GPa": 35.3, "young_modulus_GPa": 94.1, "poisson_ratio": 0.33, "elastically_stable": true, "elastic_constants_GPa": {"C11": 184, "C12": 99.5, "C13": 60.6, "C33": 103, "C44": 32.9, "C15": 14.4}, "density_g_per_cm3": 5.32, "hydrostatic_bulk_modulus_GPa": 88.5, "bulk_modulus_bounds_GPa": [88.5, 101], "shear_modulus_bounds_GPa": [32.2, 38.3], "universal_anisotropy_index": 1.1, "bulk_over_shear_modulus": 2.69, "young_moduli_along_x_y_z_GPa": [107, 107, 77.4], "linear_compressibilities_along_x_y_z_per_TPa": [1.95, 1.95, 7.4], "longitudinal_sound_speed_km_per_s": 5.17, "transverse_sound_speed_km_per_s": 2.58, "mean_sound_speed_km_per_s": 2.89, "debye_temperature_K": 348, "minimum_lattice_thermal_conductivity_W_per_m_K": 0.94}, "ground_state": {"method": "r²SCAN", "program": "dft", "energy_above_hull_meV_per_atom": 123, "magnetic_order": "none"}, "run_times": {"this_property": ["r²SCAN relaxation in a fixed cell for the elastic constants, 4 runs (9 atoms, 150 k-points): from 7 s (5 steps) to 13 s (6 steps) on 16 vCPUs (AMD EPYC), summing to 38 s.", "r²SCAN relaxation in a fixed cell for the elastic constants (9 atoms, 150 k-points, 1 step): 9 s on 4 vCPUs (AMD EPYC).", "Together these used 11 vCPU-minutes."]}}